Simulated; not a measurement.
{"property": "the equilibrium shape of a monolayer island, and the repulsion between steps, from series of vicinal faces", "crystal": "bcc Mo", "terrace": "(211)", "series": ["Steps on Mo(211), by the step's direction"], "method": "Plane-wave PAW DFT in VASP 6.6.1, in r²SCAN+rVV10, PBEsol, RPBE and LDA, with the dataset Mo_pv (made for PBE), a cutoff of 400 eV and 0.3 eV of first-order Methfessel–Paxton smearing, from which the energies are extrapolated to none. In rVV10, b is 11.95. PBEsol relaxed the atoms, keeping their symmetry, until no force passed 0.010 eV/Å, with rough real-space projectors and 11 to 42 k-points in the whole zone. Each method's energy is a single point on that structure, stretched to the method's own bulk lattice, on 64 to 208 k-points in PBEsol and as dense a mesh in the others. Each slab's energy includes a small correction for the truncation of its Ewald sum. The runs have no spin. There is no spin–orbit, zero-point or thermal term. No reconstruction was tried, though some real faces and edges have one. The slabs are about 18 Å thick.", "definitions": "A step's energy is that of a vicinal face, which is a regular staircase of steps one layer high, less that of its terraces, from flat slabs, for each length of step. Where an edge can end in several ways the lowest counts. No rotation maps this terrace onto itself, so of two steps that descend opposite ways along its mirror line, only the sum of the energies is free of convention. Each one's own depends on our counting the terraces' area by perpendicular projection. The shape doesn't. Elastic and dipolar forces between steps add a strength over the squared width to the lone step's energy. The fit takes that form. Its ± adds in quadrature its standard error, from few points, and its change when the terraces' energy comes from the two flat slabs of the nearest thicknesses in place of a line through all. It leaves out other errors that the points share. These terraces are narrow, and electronic interactions, which can have either sign, may outweigh that term, so a strength isn't resolved if it's within about three errors of zero, or if the energies change little more with the width than in the numerical checks. The ratios and the shape use each step's widest terraces, and not the fit. The shape is Wulff's construction for a large island one layer high at 0 K, from these directions alone. At real temperatures kinks round its corners.", "known_errors": "This method missed our check against eight ratios of step energies from measured island shapes, which are at finite temperature. r²SCAN+rVV10's median error was 14% (PBEsol 12%, LDA 10%, RPBE 21%), against our mark of 5%, and 15% for guessing that all steps are alike. It was within 7% on Cu(111), Cu(100), Al(111) and Pb(111), and 22% high on Pt(111). Those figures are for Al's first slabs, which were 18 Å thick. At 24 Å, with a denser k-mesh and wider smearing, r²SCAN+rVV10's ratio for Al(111) goes from 3% low to 7% low, which puts the wrong step lowest. In PBEsol tests, steps' energies on Cu(111), Cu(100), Ru(0001), Mo(110) and Ir(111) stayed within ±1.5% in slabs 16 to 24 Å thick. Al's were up to 17% higher at 18 Å than at 24 Å with a denser k-mesh and wider smearing. From 24 to 36 Å, four of Al's then stayed within ±3%. One on Ir(110) varied by ±9% from 18 to 30 Å, one on Pb(100) by ±10% from 18 to 24 Å, and one on Pb(111) by ±13% from 18 to 36 Å. On wide terraces of Cu and Ag, a k-mesh 1.7 times as dense each way moved them by 1 to 3%. So a ratio within about 5% of one isn't resolved.", "steps": {"the step along [-111]": {"vicinal_faces": ["(312)", "(523)", "(734)"], "terraces'_widths_in_PBEsol_ang": [6.6, 11.1, 15.5], "energies_meV_per_ang": {"r²SCAN+rVV10": [71.7, 75.4, 78.8], "PBEsol": [64.0, 67.3, 69.7], "RPBE": [60.5, 63.4, 65.5], "LDA": [65.2, 68.7, 71.2]}, "each_one's_largest_change_in_PBEsol_on_a_thinner_slab_or_a_coarser_k_mesh_meV_per_ang": [3.2, 6.4, 2.0], "fitted_lone_step's_energy_meV_per_ang": {"r²SCAN+rVV10": "79.3 ± 5.9", "PBEsol": "70.3 ± 5.7", "RPBE": "66.1 ± 4.8", "LDA": "71.9 ± 5.6"}, "fitted_strength_of_repulsion_meV_ang": {"r²SCAN+rVV10": "-351 ± 187", "PBEsol": "-282 ± 163", "RPBE": "-259 ± 142", "LDA": "-295 ± 160"}, "sides_that_symmetry_makes_alike": 2, "share_of_the_island's_outline_percent": {"r²SCAN+rVV10": 55, "PBEsol": 57, "RPBE": 55, "LDA": 57}}, "the step along [01-1] (that of faces tilted towards (111))": {"vicinal_faces": ["(433)", "(322)", "(855)", "(533)"], "terraces'_widths_in_PBEsol_ang": [6.3, 9.0, 11.7, 14.4], "energies_meV_per_ang": {"r²SCAN+rVV10": [71.1, 82.1, 81.9, 81.1], "PBEsol": [69.6, 78.4, 78.5, 77.8], "RPBE": [59.8, 69.6, 69.7, 68.6], "LDA": [72.5, 80.7, 80.4, 79.9]}, "each_one's_largest_change_in_PBEsol_on_a_thinner_slab_or_a_coarser_k_mesh_meV_per_ang": [6.4, 7.1, 6.9, 10.1], "fitted_lone_step's_energy_meV_per_ang": {"r²SCAN+rVV10": "85.7 ± 6.1", "PBEsol": "81.5 ± 5.7", "RPBE": "72.9 ± 5.1", "LDA": "83.3 ± 5.6"}, "fitted_strength_of_repulsion_meV_ang": {"r²SCAN+rVV10": "-544 ± 217", "PBEsol": "-439 ± 185", "RPBE": "-496 ± 194", "LDA": "-391 ± 179"}, "sides_that_symmetry_makes_alike": 1, "share_of_the_island's_outline_percent": {"r²SCAN+rVV10": 22, "PBEsol": 22, "RPBE": 22, "LDA": 21}}, "the step along [0-11] (that of faces tilted towards (100))": {"vicinal_faces": ["(411)", "(311)", "(833)", "(12 5 5)"], "terraces'_widths_in_PBEsol_ang": [4.5, 7.2, 9.9, 15.4], "energies_meV_per_ang": {"r²SCAN+rVV10": [97.7, 106.8, 113.0, 114.0], "PBEsol": [92.6, 100.6, 105.5, 106.2], "RPBE": [80.9, 88.4, 93.4, 93.8], "LDA": [95.5, 103.8, 108.4, 109.2]}, "each_one's_largest_change_in_PBEsol_on_a_thinner_slab_or_a_coarser_k_mesh_meV_per_ang": [7.2, 2.7, 1.9, 5.3], "fitted_lone_step's_energy_meV_per_ang": {"r²SCAN+rVV10": "115.6 ± 5.9", "PBEsol": "107.7 ± 5.5", "RPBE": "95.3 ± 4.8", "LDA": "110.7 ± 5.5"}, "fitted_strength_of_repulsion_meV_ang": {"r²SCAN+rVV10": "-378 ± 122", "PBEsol": "-312 ± 112", "RPBE": "-307 ± 104", "LDA": "-312 ± 109"}, "sides_that_symmetry_makes_alike": 1, "share_of_the_island's_outline_percent": {"r²SCAN+rVV10": 22, "PBEsol": 22, "RPBE": 22, "LDA": 21}}}, "lowest_step": {"r²SCAN+rVV10": "the step along [-111]", "PBEsol": "the step along [-111]", "RPBE": "the step along [-111]", "LDA": "the step along [-111]"}, "ratios_of_energies_to_that_of_the step along [-111]": {"the step along [01-1] (that of faces tilted towards (111))": {"r²SCAN+rVV10": 1.03, "PBEsol": 1.12, "RPBE": 1.05, "LDA": 1.12}, "the step along [0-11] (that of faces tilted towards (100))": {"r²SCAN+rVV10": 1.45, "PBEsol": 1.53, "RPBE": 1.43, "LDA": 1.54}}, "island's_greatest_width_divided_by_its_least": {"r²SCAN+rVV10": 1.59, "PBEsol": 1.66, "RPBE": 1.59, "LDA": 1.66}, "bulk_lattices_ang": {"r²SCAN+rVV10": {"a": 3.149}, "PBEsol": {"a": 3.128}, "RPBE": {"a": 3.174}, "LDA": {"a": 3.113}}, "doubts": ["Some of these results are doubtful; see the notes after them."], "notes_on_the_results": {"doubts": ["Of the (322) face: The thinner slab moves PBEsol's dipole of 0.123 debye by 0.046, so the dipoles are only rough.", "Of the (855) face: The thinner slab moves PBEsol's dipole of 0.107 debye by 0.043, so the dipoles are only rough.", "Of the (533) face: A numerical check moves PBEsol's 344 meV by 45 meV, so the values may be off by about as much. The thinner slab moves PBEsol's dipole of 0.109 debye by 0.040, so the dipoles are only rough."]}, "run_times": ["r²SCAN+rVV10 fit of a bulk lattice, in VASP (1 atoms): 108 s on 16 vCPUs (AMD EPYC).", "PBEsol fit of a bulk lattice, in VASP (1 atoms): 34 s on 16 vCPUs (AMD EPYC).", "RPBE fit of a bulk lattice, in VASP (1 atoms): 27 s on 16 vCPUs (Intel Xeon).", "LDA fit of a bulk lattice, in VASP (1 atoms): 26 s on 16 vCPUs (Intel Xeon).", "PBEsol relaxation of a slab, in VASP, 22 runs (6 to 27 atoms): 199 to 5,462 s each on 16 vCPUs (AMD EPYC, Intel Xeon).", "r²SCAN+rVV10 single point of a slab, in VASP, 22 runs (6 to 27 atoms): 467 to 6,709 s each on 16 vCPUs (AMD EPYC).", "PBEsol single point of a slab, in VASP, 27 runs (6 to 27 atoms): 242 to 5,190 s each on 16 vCPUs (AMD EPYC).", "RPBE single point of a slab, in VASP, 18 runs (6 to 23 atoms): 222 to 4,113 s each on 16 vCPUs (AMD EPYC).", "LDA single point of a slab, in VASP, 20 runs (6 to 23 atoms): 207 to 3,438 s each on 16 vCPUs (AMD EPYC, Intel Xeon).", "PBEsol relaxation of a slab, in VASP, 15 runs (33 to 80 atoms): 504 to 5,357 s each on 32 vCPUs (AMD EPYC, Intel Xeon).", "r²SCAN+rVV10 single point of a slab, in VASP, 15 runs (33 to 80 atoms): 636 to 9,171 s each on 32 vCPUs (AMD EPYC, Intel Xeon).", "PBEsol single point of a slab, in VASP, 24 runs (33 to 80 atoms): 677 to 5,240 s each on 32 vCPUs (AMD EPYC, Intel Xeon).", "RPBE single point of a slab, in VASP, 9 runs (33 to 80 atoms): 716 to 10,094 s each on 32 vCPUs (AMD EPYC).", "LDA single point of a slab, in VASP, 9 runs (33 to 80 atoms): 744 to 5,469 s each on 32 vCPUs (AMD EPYC, Intel Xeon)."]}